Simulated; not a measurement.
{"material": "amorphous GeO₂", "defect": "Zr in place of Ge", "method": "These results are calculated by density functional theory, in the hybrid HSE06 unless a key names another functional. The film is modelled by 6 periodic cells, with no surface, which were chosen from 11 for a low energy and a wide gap. First the learned potential PET-MAD-S 1.6 quenched them from the melt at about 60 K/ps, with springs to keep hot anions from pairing. r²SCAN then aged each by keeping whichever of over 100 local disturbances lowered it, and r²SCAN+rVV10 relaxed it to zero stress. Plain r²SCAN then relaxed its atoms once more. Each site is a random Ge atom of a cell. The film only relaxes about the defect, and isn't melted or annealed with it, so an impurity that was there during growth may be bonded otherwise. Our plane-wave PAW DFT code relaxed each charge at fixed volume and spin, first in r²SCAN (500 eV) from distorted starts and from the neighbouring charges' structures, and then in HSE06 (450 eV) from the best of those, at the k-point (¼, ¼, ¼), with Γ too for the band edges. Spin–orbit coupling and zero-point motion are left out. Charged cells have Kumagai and Oba's correction, and vertical levels that of Gake et al., both in our own code, with the film's dielectric constants from perturbation theory in r²SCAN, at Γ in one to three of its cells.", "known_error": "In our tests, mostly on vacancies, H and main-group guests in oxides and nitrides, a site's thermodynamic level in HSE06 moved by 0.05 eV in VASP at the same structures (root mean square), by 0.2 in a cell four times as large, and by 0.2 with 60% more starts, which moved a mean of six sites by 0.1. Most hardly moved, and a few by 1 eV or more. Those starts moved HSE06's vertical levels by 0.4 eV, and formation energies in both HSE06 and r²SCAN by 0.2, apart from two sites in Si₃N₄. Where we compared them, HSE06's gaps of such cells lay from about 1.5 eV under measured ones (SiO₂ and AlN) to about 1 over (Nb₂O₅), so whether a level near an edge is in a real film's gap isn't settled.", "check_against_measurements": "In HSE06, eleven vertical levels in amorphous oxides were 0.9 eV from measured absorption, photoemission and detrapping energies (root mean square), which misses our bar of 0.6, though an absorption also has the attraction that these leave out. The error in a change was 1.2 eV, against 2.1 for predicting none. HSE06's thermodynamic levels in two silicate glasses failed against redox potentials in melts: under 80% of pairs were in order, and changes were worse than predicting none. A melt compensates each charge and these cells don't, and the errors follow the defect's charge, by about 1 eV for each unit.", "definitions": "A level is the Fermi level at which two relaxed charges are equal in energy, whatever barrier lies between them. A vertical level keeps the atoms of its first charge, and has no attraction between electron and hole. Each method's edges are its own highest filled and lowest empty levels of the same cell with nothing added. They can be tail states, and they and the film's own traps can lie on the miscoordinated atoms that a fast quench leaves. U is the level at which a charge gains an electron less that at which it loses one. It is given only at sites where every carrier is on or beside the defect, and the spin on the Zr changes in both steps with no bond between anions made or broken, so its mean needn't be the difference of the mean levels. A carrier counts as spread if under about half of it lies in a sphere of 15 atoms' volume. So small a cell can't hold a shallow, hydrogen-like state. A state with no unpaired electron is spin-restricted. Each method has its own state of each charge, which is the lowest that it found, except that one with a spread carrier has to be 0.7 eV lower to count, and one with a carrier trapped elsewhere 0.5 eV. Charges that weren't tried can be lower, as the film itself can trap further carriers. A bond is any contact within 0.45 Å of the covalent radii's sum that no third atom bridges at over 80°. Formation energies have the Fermi level at the method's own valence edge, and exchange atoms with ω-Zr and Ge. They leave out what the glass itself gained, where undoing the defect shows a gain. If the Zr held all the change, its formal valence would be the charge plus 4. An atom's spin or share is that in its Voronoi cell.", "charges_tried": ["+1", "0", "−1"], "site": "6 of 6", "place_angstrom": [3.29, 4.46, 1.14], "bonds_of_the_Ge_that_was_there_in_r2scan": "O at 1.72, O at 1.73, O at 1.74, O at 1.76 Å", "the_host_cells_atoms_by_number_of_bonds_in_r2scan": {"Ge": {"4": 36}, "O": {"2": 72}}, "structure_before_relaxing_made_from_the_r2scan_host": {"lattice_angstrom": [[12.216, -0.336, -0.375], [-0.352, 12.298, 0.174], [-0.378, 0.186, 11.481]], "positions_angstrom": {"Ge1": [4.86, 0.44, 0.19], "Ge2": [6.83, 8.52, 10.1], "Ge3": [-0.54, 3.35, 10.43], "Ge4": [0.73, 9.36, 10.86], "Ge5": [4.32, 2.21, 8.97], "Ge6": [9.07, 8.0, 1.31], "Ge7": [1.39, 0.42, 5.83], "Ge8": [5.92, 10.61, 8.27], "Ge9": [1.84, 3.31, 5.37], "Ge10": [2.24, 6.26, 4.77], "Ge11": [1.4, 2.48, 8.1], "Ge12": [11.34, 9.26, 7.46], "Ge13": [0.03, 0.58, 3.05], "Ge14": [2.13, 7.08, 8.0], "Ge15": [7.05, 9.04, 5.98], "Ge16": [1.27, 8.75, 3.51], "Ge17": [6.58, 1.39, 7.22], "Ge18": [6.08, 2.75, 1.65], "Ge19": [10.29, 5.98, 3.48], "Ge20": [4.14, 5.23, 9.86], "Ge21": [1.81, 9.72, 6.42], "Ge22": [4.03, 10.02, 10.54], "Ge23": [-0.35, 6.58, 10.3], "Ge24": [3.63, 7.49, 2.4], "Ge25": [1.88, 1.79, 1.03], "Ge26": [6.91, 4.95, 11.27], "Ge27": [7.38, 5.02, 2.96], "Ge28": [11.21, 3.07, 3.67], "Ge29": [9.01, 1.97, 5.55], "Ge30": [6.43, 7.96, 3.19], "Ge31": [9.42, 6.96, 6.29], "Ge32": [11.46, 10.01, 1.29], "Ge33": [9.22, 1.82, 8.48], "Ge34": [9.28, 11.52, 6.87], "Ge35": [8.71, 6.24, 9.04], "O36": [11.63, 1.87, 2.5], "O37": [2.03, 3.4, 1.7], "O38": [2.29, 3.55, 7.04], "O39": [2.88, 4.55, 10.86], "O40": [0.54, 10.41, 0.48], "O41": [0.18, 3.42, 8.85], "O42": [-0.02, 9.72, 9.33], "O43": [9.75, 2.62, 7.01], "O44": [10.88, 11.55, 1.84], "O45": [1.59, 0.6, 2.27], "O46": [3.52, 6.52, 8.88], "O47": [2.37, 8.69, 2.14], "O48": [0.56, 1.89, -0.12], "O49": [5.15, 1.23, 10.16], "O50": [9.58, 0.33, 5.34], "O51": [1.99, 6.26, 6.47], "O52": [7.41, 7.42, 8.84], "O53": [8.11, 7.6, -0.08], "O54": [2.33, 1.67, 4.97], "O55": [-0.35, 4.98, 11.04], "O56": [7.47, 2.04, 8.59], "O57": [10.27, 6.95, 2.03], "O58": [6.99, 3.31, 3.04], "O59": [6.51, 3.29, 11.62], "O60": [4.78, 3.91, 1.82], "O61": [9.41, 0.08, 8.22], "O62": [2.63, 1.84, 9.15], "O63": [5.15, 8.23, 2.01], "O64": [6.4, 11.95, 7.29], "O65": [4.89, 1.72, 7.39], "O66": [8.73, 5.37, 3.98], "O67": [9.08, 5.65, 7.42], "O68": [2.01, 11.43, 6.69], "O69": [8.31, 10.18, 6.35], "O70": [6.22, 6.23, 3.46], "O71": [10.04, 9.28, 0.63], "O72": [10.02, 8.15, 7.45], "O73": [4.78, 3.89, 8.95], "O74": [5.81, 9.23, 7.19], "O75": [5.75, 1.04, 1.59], "O76": [2.24, 9.49, 4.76], "O77": [9.56, 2.81, 4.15], "O78": [-0.15, 12.2, 4.83], "O79": [3.34, 1.26, 0.28], "O80": [10.88, 10.87, 7.05], "O81": [10.2, 6.75, 9.81], "O82": [3.65, 7.04, 4.11], "O83": [11.3, 4.65, 2.97], "O84": [0.3, 7.75, 11.42], "O85": [0.6, 6.76, 8.8], "O86": [2.43, 4.57, 4.33], "O87": [7.99, 8.47, 2.6], "O88": [8.1, 4.91, 10.01], "O89": [4.17, 11.19, 11.86], "O90": [10.01, 2.49, 9.87], "O91": [5.13, 8.65, 10.6], "O92": [2.62, 8.74, 7.64], "O93": [0.89, 7.09, 3.99], "O94": [7.26, 2.0, 5.72], "O95": [0.08, 3.34, 5.4], "O96": [2.45, 9.33, 10.61], "O97": [4.36, 10.87, 9.03], "O98": [10.63, 6.73, 5.05], "O99": [-0.19, 9.58, 3.14], "O100": [7.88, 5.41, 1.32], "O101": [7.87, 7.52, 5.71], "O102": [6.14, 9.1, 4.48], "O103": [7.12, 10.16, 9.5], "O104": [0.17, 9.12, 6.52], "O105": [5.48, 5.87, 10.8], "O106": [0.64, 1.18, 7.22], "O107": [3.06, 6.14, 1.46], "Zr108": [3.29, 4.46, 1.14]}}, "gap_in_hse06_ev": 5.16, "gap_in_r2scan_ev": 3.88, "levels": [{"charges": "+1/0", "above_valence_edge_in_hse06_ev": 0.88, "below_conduction_edge_in_hse06_ev": 4.27, "above_valence_edge_in_r2scan_ev": 0.18, "notes_on_hse06": ["Here the spin changes on the atoms beside the Zr, and hardly on the Zr itself."]}, {"charges": "0/−1", "above_valence_edge_in_hse06_ev": 5.13, "below_conduction_edge_in_hse06_ev": 0.03, "above_valence_edge_in_r2scan_ev": 4.01, "notes_on_hse06": ["Here a carrier lies mainly on the film's atoms beyond the defect's first neighbours at charge −1, in a trap that the film has anyway or that the defect made."]}], "vertical_levels": [{"from_charge": "+1", "to_charge": "0", "above_valence_edge_in_hse06_ev": 3.11, "below_conduction_edge_in_hse06_ev": 2.05}], "states_in_hse06": [{"charge": "+1", "unpaired_electrons": 1, "carriers": "on or beside the defect", "lowest_of_the_charges_tried_at_fermi_levels": "below 0.88 eV", "formation_energy_in_r2scan_ev": -4.86, "correction_included_in_hse06_ev": 0.34, "bonds_of_the_added_Zr": "O at 1.90, O at 1.90, O at 2.06, O at 2.09, O at 2.34 Å", "atoms_with_most_spin": [{"atom": "O60", "spin": 0.55, "from_the_added_atom_angstrom": 2.1, "bonds": "Ge at 1.79, Zr at 2.09 Å"}, {"atom": "O37", "spin": 0.44, "from_the_added_atom_angstrom": 2.1, "bonds": "Ge at 1.78, Zr at 2.06 Å"}], "other_minima": [{"uncorrected_energy_over_this_in_hse06_ev": 0.56, "unpaired_electrons": 1}], "unpaired_electrons_tried_in_either_method": [1], "starts": {"HSE06": 3, "r²SCAN": 9}, "largest_force_ev_per_angstrom": 0.019, "relaxed_positions_of_atoms_that_moved_over_0.15_angstrom": {"Ge4": [0.87, 9.19, 10.97], "Ge12": [11.34, 9.2, 7.65], "Ge14": [2.21, 7.06, 7.81], "Ge15": [7.18, 9.1, 6.12], "Ge18": [5.67, 2.88, 1.52], "Ge19": [10.04, 5.81, 3.47], "Ge20": [4.25, 5.41, 9.54], "Ge23": [-0.14, 6.49, 10.18], "Ge24": [3.73, 7.71, 2.47], "Ge25": [1.89, 1.41, 0.91], "Ge27": [7.07, 5.19, 2.95], "Ge29": [9.05, 1.85, 5.65], "Ge30": [6.51, 8.33, 3.24], "Ge33": [9.17, 1.97, 8.58], "Ge34": [9.31, 11.53, 7.27], "O37": [2.22, 3.03, 1.56], "O39": [2.72, 5.18, 10.35], "O42": [0.05, 9.14, 9.44], "O45": [1.52, 0.39, 2.25], "O46": [3.8, 6.56, 8.32], "O50": [9.68, 0.22, 5.66], "O51": [1.81, 6.33, 6.29], "O52": [7.6, 7.46, 8.88], "O55": [0.09, 4.87, 11.08], "O57": [10.07, 6.87, 2.1], "O58": [6.08, 3.74, 2.98], "O59": [6.4, 3.38, 11.7], "O60": [4.15, 3.55, 0.84], "O61": [9.37, 0.23, 8.51], "O62": [2.63, 2.13, 9.22], "O63": [5.15, 8.65, 2.18], "O66": [8.49, 5.11, 3.93], "O68": [2.12, 11.46, 6.5], "O69": [8.45, 10.11, 6.74], "O70": [6.22, 6.6, 3.49], "O71": [10.08, 9.16, 0.52], "O72": [10.16, 7.95, 7.51], "O75": [5.43, 1.16, 1.62], "O76": [2.09, 9.39, 4.72], "O77": [9.54, 2.54, 4.15], "O79": [3.1, 0.53, 0.08], "O80": [10.82, 10.84, 7.81], "O81": [10.37, 6.41, 9.84], "O83": [11.08, 4.53, 2.9], "O84": [0.64, 7.47, 11.43], "O85": [0.78, 6.52, 8.71], "O87": [8.03, 8.76, 2.54], "O89": [4.5, 11.15, 11.86], "O90": [10.01, 2.72, 9.92], "O92": [2.48, 8.77, 7.57], "O93": [0.91, 6.98, 3.72], "O98": [10.5, 6.5, 5.01], "O100": [7.67, 5.48, 1.34], "O102": [6.37, 9.4, 4.6], "O104": [0.01, 9.46, 6.54], "O105": [5.49, 5.95, 10.64], "O106": [0.8, 1.16, 7.2], "O107": [3.48, 6.27, 1.55], "Zr108": [2.53, 4.87, 0.68]}}, {"charge": "0", "unpaired_electrons": 0, "lowest_of_the_charges_tried_at_fermi_levels": "above 0.88 eV and below 5.13 eV", "formation_energy_in_r2scan_ev": -4.68, "bonds_of_the_added_Zr": "O at 1.91, O at 1.92, O at 1.95, O at 1.97 Å", "unpaired_electrons_tried_in_either_method": [0], "starts": {"HSE06": 1, "r²SCAN": 8}, "largest_force_ev_per_angstrom": 0.012, "relaxed_positions_of_atoms_that_moved_over_0.15_angstrom": {"Ge13": [-0.14, 0.49, 3.09], "Ge20": [4.21, 5.3, 9.68], "Ge23": [-0.19, 6.5, 10.29], "Ge24": [3.7, 7.74, 2.49], "Ge25": [1.78, 1.48, 1.0], "Ge30": [6.5, 8.15, 3.22], "Ge34": [9.29, 11.57, 7.05], "O36": [11.47, 1.77, 2.5], "O37": [1.9, 3.05, 1.7], "O39": [2.76, 4.87, 10.54], "O42": [0.08, 9.55, 9.34], "O44": [10.7, 11.46, 1.89], "O45": [1.37, 0.34, 2.24], "O46": [3.75, 6.55, 8.57], "O47": [2.38, 8.86, 2.17], "O48": [0.55, 1.72, -0.24], "O49": [5.08, 1.32, 10.27], "O50": [9.57, 0.33, 5.49], "O55": [-0.09, 4.91, 11.09], "O58": [6.67, 3.48, 3.05], "O59": [6.74, 3.24, 11.69], "O60": [4.64, 3.64, 1.26], "O61": [9.4, 0.17, 8.36], "O62": [2.6, 2.01, 9.19], "O63": [5.19, 8.54, 2.13], "O69": [8.39, 10.17, 6.55], "O70": [6.22, 6.42, 3.42], "O79": [3.16, 0.74, 0.29], "O80": [10.87, 10.92, 7.35], "O81": [10.34, 6.58, 9.78], "O82": [3.67, 7.22, 4.19], "O85": [0.78, 6.68, 8.83], "O89": [4.41, 11.14, 11.85], "O102": [6.29, 9.26, 4.54], "O104": [0.12, 9.28, 6.51], "O107": [3.31, 6.33, 1.62], "Zr108": [2.98, 4.54, 1.0]}}, {"charge": "−1", "unpaired_electrons": 1, "carriers": "some trapped elsewhere in the film", "lowest_of_the_charges_tried_at_fermi_levels": "above 5.13 eV", "formation_energy_in_r2scan_ev": -0.67, "correction_included_in_hse06_ev": 0.2, "bonds_of_the_added_Zr": "O at 1.95, O at 2.00, O at 2.00, O at 2.03, O at 2.15 Å", "atoms_with_most_spin": [{"atom": "Ge23", "spin": 0.5, "from_the_added_atom_angstrom": 3.8, "bonds": "O at 1.79, O at 1.81, O at 1.83 Å"}, {"atom": "O81", "spin": 0.13, "from_the_added_atom_angstrom": 5.3, "bonds": "Ge at 1.74, Ge at 1.81 Å"}, {"atom": "O55", "spin": 0.12, "from_the_added_atom_angstrom": 2.2, "bonds": "Ge at 1.74, Zr at 2.15 Å"}, {"atom": "O85", "spin": 0.11, "from_the_added_atom_angstrom": 4.6, "bonds": "Ge at 1.74, Ge at 1.83 Å"}], "unpaired_electrons_tried_in_either_method": [1], "starts": {"HSE06": 2, "r²SCAN": 9}, "largest_force_ev_per_angstrom": 0.024, "relaxed_positions_of_atoms_that_moved_over_0.15_angstrom": {"Ge1": [4.88, 0.25, 0.25], "Ge3": [-0.44, 2.98, 10.76], "Ge13": [-0.13, 0.45, 3.17], "Ge14": [2.35, 7.21, 7.86], "Ge17": [6.58, 1.4, 7.38], "Ge18": [5.8, 2.82, 1.35], "Ge19": [10.06, 5.86, 3.42], "Ge20": [4.15, 5.37, 9.72], "Ge21": [1.86, 9.8, 6.31], "Ge23": [-0.14, 6.58, 10.14], "Ge25": [1.9, 1.12, 1.08], "Ge27": [7.11, 5.12, 2.86], "Ge29": [9.0, 2.0, 5.74], "Ge30": [6.38, 8.16, 3.12], "Ge33": [9.26, 1.75, 8.69], "O37": [2.28, 2.65, 1.75], "O38": [2.15, 3.6, 7.11], "O39": [2.58, 5.12, 10.39], "O41": [0.07, 3.25, 9.09], "O42": [-0.01, 9.86, 9.37], "O43": [9.75, 2.59, 7.21], "O44": [10.68, 11.45, 1.98], "O45": [1.41, 0.12, 2.43], "O46": [3.84, 6.61, 8.52], "O48": [0.59, 1.3, -0.08], "O49": [5.07, 1.29, 10.32], "O50": [9.5, 0.34, 5.5], "O55": [0.17, 4.35, 11.63], "O56": [7.51, 1.95, 8.76], "O57": [10.09, 6.89, 2.02], "O58": [6.23, 3.62, 2.88], "O59": [6.73, 3.29, 11.69], "O60": [4.46, 3.58, 0.6], "O61": [9.46, 0.03, 8.36], "O62": [2.6, 2.0, 9.33], "O63": [5.04, 8.38, 2.01], "O65": [4.89, 1.68, 7.55], "O66": [8.51, 5.2, 3.87], "O70": [6.15, 6.45, 3.45], "O75": [5.58, 1.1, 1.61], "O76": [2.16, 9.61, 4.62], "O77": [9.5, 2.77, 4.29], "O78": [-0.31, 12.27, 5.01], "O79": [3.15, 0.2, 0.3], "O81": [10.33, 6.69, 9.74], "O83": [11.12, 4.56, 2.92], "O85": [0.83, 7.21, 8.73], "O87": [7.91, 8.62, 2.44], "O89": [4.65, 11.07, 11.82], "O90": [10.05, 2.34, 10.12], "O91": [5.13, 8.55, 10.47], "O92": [2.82, 8.84, 7.39], "O94": [7.26, 2.1, 5.92], "O96": [2.48, 9.5, 10.66], "O98": [10.5, 6.6, 4.95], "O100": [7.71, 5.51, 1.27], "O102": [6.22, 9.26, 4.45], "O105": [5.54, 5.89, 10.65], "O107": [3.15, 6.02, 1.69], "Zr108": [2.6, 4.37, 0.79]}}]}